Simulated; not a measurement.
{"what": "Modifying a surface, as before an etch: added F, on bare CoSi₂(111), ending in a Si–Co–Si trilayer", "coverage": "4 F atoms in the cell, which is 3.6 per nm², or 4/9 for each (1×1) cell of the unreconstructed face", "series": "The coverage changes, through 1, 4, 9, 14, 18 and 27 in the cell.", "method": "Plane-wave PAW DFT in our DFT code, with a smooth cutoff centred on 570 eV, a shifted 3×3 mesh, a dipole correction, and Gaussian smearing of 0.2 eV, extrapolated to zero. Slabs and gases were relaxed in r²SCAN+rVV10. RPBE and rev-vdW-DF2 are single points on the r²SCAN+rVV10 structures and lattice, and of those only rev-vdW-DF2 has dispersion. The cell keeps the untreated lattice, so a modified layer can be strained. Energies have no zero-point, thermal or spin–orbit terms, and none is a barrier. Each slab's energy had a search for lower electronic states, spin-polarised ones included. Each gas is the lowest of a few shapes, in each functional's own lowest spin, which needn't be the measured ground state.", "starting_surface": "Co₂₇Si₅₄, over 109.8 Å². The slab was cut from the bulk crystal, with 3 Si–Co–Si trilayers. The lowest is held at the bulk's places.", "search": "Basin hopping with short anneals, on the learned potentials PET-MAD-XS and PET-MAD-S (1.6), which have no spin, tried 4,264 structures, with the added atoms on the surface, in its bonds and beneath it. The lowest structures with other added elements were also tried here, first on a learned potential. The structure shown was missed by this coverage's own search, and made from the lowest with another element in the added one's place. The surface's own atoms could move, but none was added or lost. A structure didn't count if a molecule had come off, if two like added atoms had bonded, if one lay among the held atoms, or if it stood over 6 Å above the starting top. DFT calculated 16 of them and relaxed 4, with PET-MAD-S choosing the optimiser's steps. DFT ranked them without spin, apart from the few that had a search for lower states. The lowest in this cell needn't be the real surface's form, nor one that it can reach.", "known_errors": "This surface's values haven't been checked against measurements. On elemental metals, r²SCAN+rVV10 overbound 14 measured adatoms by a mean 12% of their bonds (0.41 eV), and RPBE erred by 5%. Against nine measured enthalpies of reactions among main-group gases, the bare electronic energies were off by a mean 2% (0.16 eV) in r²SCAN+rVV10, 8% in RPBE, 5% in rev-vdW-DF2 and 2% in HSE06. Against four of tungsten's fluorides, which also lack spin–orbit coupling, r²SCAN+rVV10 overbound by a mean 7% (0.9 eV). Removal energies haven't been checked against measurements, and aren't etch rates. They can jump by several eV between coverages, with how well the hole heals. Of about 1,600 whose remaining atoms another calculation also reached, a fifth were over 10% lower with the rest in its lowest known form. RPBE's removal energies can be far below the others'. In one test each on Si, TiN and HfO₂, relaxing the slabs in RPBE at its own volume raised them by 1, 5 and 19% (up to 0.65 eV), which closed under a fifth of that difference. A second search, twice as hard and from another seed, ended over 0.05 eV a cell above or below the first in 3 of 78 plain overlayers, and in 33 of 76 rebuilt layers. Those 33 differed by a median 3% of the mean reaction energy (0.04 eV), and four by over 10%. On the same structures and one k-point, VASP differed from our DFT code by a mean 0.7% in both 173 reaction energies (0.01 eV) and 100 removal energies (0.03 eV). ", "lowest_structure_in_r²SCAN+rVV10": "The added atoms lie on the surface, and break none of its back bonds.", "reaction_energies_eV (negative is downhill)": [{"reaction": "1/2 F₂(g) → F(surface)", "mean_from_the_starting_surface": {"r²SCAN+rVV10": -4.34, "RPBE": -3.67, "rev-vdW-DF2": -3.96}, "methods_on_its_sign": "they agree", "mean_from_1_to_4_in_the_cell": {"r²SCAN+rVV10": -4.43, "RPBE": -3.74, "rev-vdW-DF2": -4.03}}, {"reaction": "F(g) → F(surface)", "mean_from_the_starting_surface": {"r²SCAN+rVV10": -5.21, "RPBE": -4.65, "rev-vdW-DF2": -5.14}, "methods_on_its_sign": "they agree"}, {"reaction": "HF(g) → F(surface) + 1/2 H₂(g)", "mean_from_the_starting_surface": {"r²SCAN+rVV10": -1.53, "RPBE": -0.97, "rev-vdW-DF2": -1.25}, "methods_on_its_sign": "they agree"}], "taking_off_an_atom": {"about": "The energy to take one atom of the surface into the gas, alone or with ligands from within 5 Å. PET-MAD-S ranked up to 12 unlike atoms that have enough within that reach, mostly with only their own and the nearest others, and DFT relaxed what the easiest of those left behind. That had no further search, so each value is an upper bound on its reaction's energy in this cell. A lone atom was taken from a modified site. Bonds and moves are net changes, since a like atom can drop into the hole. Only these products were tried.", "from_this_surface": [{"leaves_as": "CoF₃(g)", "its_unpaired_electrons_in_r²SCAN+rVV10": 4, "energy_eV": {"r²SCAN+rVV10": 8.1, "RPBE": 6.59, "rev-vdW-DF2": 7.91}, "methods_on_the_sign": "they agree", "bonds_cut": {"Co–Si": 7, "Si–F": 3}, "its_ligands": "It had none of its 3 ligands, and took 3 from other atoms.", "atoms_tried": 1, "largest_move_of_the_rest_Å": 0.87}, {"leaves_as": "SiF₄(g)", "its_unpaired_electrons_in_r²SCAN+rVV10": 0, "energy_eV": {"r²SCAN+rVV10": 2.21, "RPBE": 0.39, "rev-vdW-DF2": 1.43}, "methods_on_the_sign": "they agree", "bonds_cut": {"Si–Si": 2, "Co–Si": 3, "Si–F": 3}, "its_ligands": "It had 1 of its 4 ligands, and took 3 from other atoms.", "atoms_tried": 1, "largest_move_of_the_rest_Å": 0.81}], "from_the_starting_surface": [{"leaves_as": "Co(g)", "its_unpaired_electrons_in_r²SCAN+rVV10": 3, "energy_eV": {"r²SCAN+rVV10": 6.18, "RPBE": 5.77, "rev-vdW-DF2": 6.63}, "methods_on_the_sign": "they agree", "bonds_cut": {"Co–Si": 7}, "atoms_tried": 1, "largest_move_of_the_rest_Å": 0.15}]}, "the_modified_layer": {"about": "All in r²SCAN+rVV10, as means over each group. For the surface's own atoms, two numbers are the values before and after the modification. Bonds are judged by distance. A back bond joins two of the starting surface's atoms, other than H and terminal groups, and counts as broken once it's 25% longer or another atom has gone into it. ICOHP (more negative for a stronger covalent bond, and not a bond energy) and the bond order ICOBI come from our DFT code's own, still provisional projection, and compare only between bonds of the same elements. Bader's charges are left out where their basins are in doubt. Löwdin's depend on the projection, and show only trends.", "added_atoms": [{"atoms": "4 F, bonded to 1 Si", "height_over_those_Å": 1.59, "Bader_charge_e": -0.87, "Löwdin_charge_e": -0.46, "F–Si": {"length_Å": 1.598, "ICOHP_eV": -7.99, "ICOBI": 0.63}}], "lowest_and_highest_added_atom_over_the_starting_top_Å": [1.38, 1.54], "mean_distance_to_the_nearest_like_added_atom_Å": {"F": 3.62}, "the_surface's_atoms": [{"atoms": "4 Si, bonded to 1 F of the added atoms", "rise_Å": -0.17, "Bader_charge_e": [0.41, 1.17], "change_of_Löwdin_charge_e": 0.68, "back_bonds_an_atom": {"before": 3.0, "kept": 3.0, "new": {"Si": 1.8}}, "kept_back_bonds": {"to": "Co", "length_Å": [2.264, 2.355], "ICOHP_eV": [-2.43, -1.99], "ICOBI": [0.438, 0.336]}}], "broken_back_bonds_in_the_cell": 0}, "levels_eV": {"work_function_before_and_after": {"r²SCAN+rVV10": [5.33, 5.86], "RPBE": [5.05, 5.59], "rev-vdW-DF2": [5.3, 5.86]}, "its_change": {"r²SCAN+rVV10": 0.53, "RPBE": 0.54, "rev-vdW-DF2": 0.56}}, "other_structures": {"others_that_r²SCAN+rVV10_relaxed_to_within_0.01_to_0.2_eV_a_cell": 1, "some_with_other_sites_or_bonds (which needn't be the next lowest)": [{"r²SCAN+rVV10_energy_above_this_one_eV_a_cell": 1.09, "added_atoms": "2 F bonded to 1 Co and 1 Si; 2 F bonded to 1 Si. Broken bonds of the surface's own: 2."}]}, "structure": {"about": "Relaxed in r²SCAN+rVV10, in Cartesian Å, and without its 36 deepest atoms.", "cell": [[11.259, 0.0, 0.0], [-5.629, 9.75, 0.0], [0.0, 0.0, 27.0]], "added": ["F 0.01 1.85 11.13", "F -1.88 4.90 10.97", "F 1.89 4.89 10.97", "F 5.64 4.92 10.97"], "others": ["Si 0.00 1.64 9.55", "Si 0.00 7.94 9.53", "Si 3.76 7.93 9.51", "Si -3.75 7.93 9.51", "Si 7.52 1.62 9.46", "Si 3.75 1.62 9.46", "Si -1.87 4.85 9.38", "Si 1.88 4.85 9.38", "Si 5.63 4.86 9.37", "Co 1.88 9.14 9.01", "Co -1.87 9.14 9.01", "Co 5.64 9.13 8.96", "Co 5.64 2.60 8.56", "Co 9.38 2.60 8.53", "Co 1.89 2.60 8.53", "Co 0.01 5.91 8.48", "Co 3.76 5.90 8.46", "Co 7.51 5.90 8.46", "Si 9.40 0.42 8.32", "Si 1.87 0.42 8.32", "Si 5.64 0.41 8.30", "Si 0.01 3.73 8.18", "Si 7.51 3.74 8.15", "Si 3.76 3.74 8.15", "Si -1.87 7.12 8.02", "Si 1.88 7.12 8.02", "Si 5.64 7.10 8.01", "Si 1.88 9.62 6.68", "Si -1.87 9.62 6.68", "Si 5.63 9.62 6.66", "Si 5.63 3.28 6.42", "Si -1.87 3.28 6.41", "Si 1.88 3.28 6.41", "Si 0.00 6.56 6.35", "Si -3.75 6.56 6.34", "Si 3.76 6.56 6.34", "Co 5.63 1.07 6.05", "Co 9.38 1.07 6.05", "Co 1.88 1.07 6.05", "Co 0.00 4.37 5.89", "Co 3.76 4.37 5.88", "Co 7.51 4.37 5.88", "Co -1.87 7.60 5.76", "Co 1.88 7.60 5.76", "Co 5.63 7.60 5.75"]}, "run_times": ["r²SCAN+rVV10 relaxation of the starting surface in our DFT code, with other functionals' single points (81 atoms): 1,165 s on 16 vCPUs (AMD EPYC).", "r²SCAN+rVV10 relaxations of a gas in our DFT code, with other functionals' single points, 7 runs (1 to 5 atoms): 29 to 3,435 s each on 8 vCPUs (AMD EPYC, Intel Xeon).", "relaxations with the treatment undone, on the learned potential PET-MAD-S (1.6): 20 s on 32 vCPUs (Intel Xeon 6975P-C).", "r²SCAN+rVV10 relaxations of the surfaces that products leave behind, in our DFT code, with other functionals' single points, 2 runs (80 to 81 atoms): 651 to 1,738 s each on 32 vCPUs (Intel Xeon, Intel Xeon 6975P-C).", "basin hopping on the learned potentials PET-MAD-XS and PET-MAD-S (1.6), 2 runs (85 atoms): 1,029 to 1,310 s each on 16 vCPUs (AMD EPYC, Intel Xeon).", "r²SCAN+rVV10 relaxations of a coverage's candidates in our DFT code, with other functionals' single points, 2 runs (85 atoms): 971 to 2,562 s each on 32 vCPUs (AMD EPYC, Intel Xeon).", "relaxations with a learned potential, and not DFT, 2 runs (85 atoms): 1 to 3 s each on one shared H100."]}